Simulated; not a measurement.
{"material": "Zn0.67Mg0.33O with Be on 4.17% of the cation sites, stress-free", "series": ["Zn0.67Mg0.33O with 2 X on cation sites, in a cell of 48 formula units, stress-free: the element X changes", "Zn0.67Mg0.33O with n Be on cation sites, in a cell of 48 formula units, stress-free: the number n changes"], "method": "Plane-wave PAW DFT in our DFT code, with static nuclei, in a neutral periodic cell of 48 formula units, Zn30Mg16Be2O48. Structures were searched with the learned potential PET-MAD, which also proposed the steps, and relaxed on r²SCAN+rVV10's forces at the k-point (¼, ¼, ¼). Values in r²SCAN, PBEsol and LDA are each relaxed again in that functional, on its own lattice, and HSE06's are single points on the r²SCAN+rVV10 structures. Energies, gaps and charges are taken on four k-points that include Γ, after a search for lower electronic states, which also tries spin in the main method, and in the others if the gap is narrow. A gap is between the last filled and the first empty level there, a defect's included. The smooth cutoff is centred at 570 eV, or 510 eV in HSE06. The cell's size and c/a are free, and it keeps its hexagonal shape. The cations are in one fixed quasi-random arrangement. Coordinations are Hoppe's effective ones, with their weighted bond lengths. The dopants' and vacancies' sites aren't searched again in the reversed state, so it can differ in energy. Uniform reversal is a climbing elastic band on which the columns of atoms along c are held in step. The atoms are otherwise free. A barrier is its top over the starting state. That top wasn't tested for a second unstable direction, so a lower way may lie beside it. The polarisation is half the charge that a reversal moves along c, by Berry phases. Those phases, and the images' and the reversed state's energies, are at (¼, ¼, ¼). The steepest slope is the field along c at which the band's own path would run downhill throughout. Nothing is relaxed in a field, so it only estimates the intrinsic coercive field. Real films switch by nuclei and moving walls, at lower fields. The free path holds no atoms, and its barrier depends on the cell's size. It was searched with PET-MAD, on which its way between the saddles rests. The other methods have only the saddle that is highest in the main one.", "known_errors": ["The checks against measurements give mean differences, for r²SCAN+rVV10 unless another method is named. Our marks were set beforehand. A value's is in brackets, and changes between compositions or stresses have to be within 50% of their size, with 80% going the right way.", "The polarisation, against the remanent one of AlScN, AlBN, AlYN, AlGdN, GaScN and ZnMgO films: 7% off on 15 values (mark 10%); the changes are 37% off; 6 of 6 go the right way. This met our marks.", "The steepest slope of a uniform reversal's energy against its polarisation, in stress-free cells, against alloy films' coercive fields: 4.0 times as large on 9 values (mark 50%). This missed our marks. In clamped AlScN it's 6 times. Films switch by nuclei and moving walls.", "That slope's relative changes, against those of coercive fields: the changes are 39% off; 12 of 14 go the right way. This met our marks.", "Barriers have no measured values. Other dopants weren't checked, nor the effects of vacancies.", "VASP's r²SCAN+rVV10 differs by 1% on 6 barriers (of 228 meV per formula unit on average).", "In undoped crystals, on 24 barriers (of 409 meV per formula unit on average), the differences from the RPA are 3% for r²SCAN+rVV10, 4% for r²SCAN, 8% for PBEsol, 4% for LDA and 2% for HSE06.", "The free path is searched twice, the second time harder, and the lower sound one is kept. ", "Our DFT code warns that the Berry phases' mesh is coarse, but 2×2×4 k-points changed 7 polarisations by 0.2% at most.", "Another quasi-random arrangement of the dopants changed 12 uniform barriers by 4% on average, and 19 meV per formula unit at most."], "starting_state": {"r²SCAN+rVV10": {"a_A": 3.215, "c_A": 5.122, "c_over_a": 1.593, "mean_u": 0.3831, "least_and_most_buckling_of_a_column_A": [0.57, 0.75], "volume_per_cation_site_A3": 22.93, "by_element": {"Zn": {"coordination": 4.0, "bond_A": 1.969, "bader_charge_e": 1.28}, "Mg": {"coordination": 4.0, "bond_A": 1.959, "bader_charge_e": 1.73}, "Be": {"coordination": 4.0, "bond_A": 1.705, "bader_charge_e": 1.77}, "O": {"coordination": 3.9, "bond_A": 1.946, "bader_charge_e": -1.45}}}, "gap_eV": {"r²SCAN+rVV10": 2.13, "HSE06": 3.44}}, "uniform_reversal": {"by the layered hexagonal structure": {"motion": "Each buckled layer flattens, and buckles the other way.", "barrier_meV_per_formula_unit": {"r²SCAN+rVV10": 60.9, "r²SCAN": 69.6, "PBEsol": 69.8, "LDA": 67.2, "HSE06": 79.6}, "polarisation_uC_per_cm2": {"r²SCAN+rVV10": 83.5, "r²SCAN": 83.3, "PBEsol": 83.7, "LDA": 86.0}, "steepest_slope_as_a_field_there_and_back_MV_per_cm": {"r²SCAN+rVV10": [13.4, 13.0], "r²SCAN": [14.5, 14.0], "PBEsol": [14.0, 13.7], "LDA": [14.2, 13.6]}, "reversed_state's_energy_meV_per_formula_unit": {"r²SCAN+rVV10": -1.1, "r²SCAN": -1.0, "PBEsol": -1.1, "LDA": -1.1}, "r²SCAN+rVV10": {"anions'_mean_travel_against_the_cations_A": 1.195, "effective_charge_of_an_anion_over_that_travel_e": -2.0, "images": {"charge_switched_uC_per_cm2": [0.0, 6.4, 14.1, 24.8, 39.4, 58.5, 80.5, 104.8, 125.1, 140.9, 152.4, 160.7, 167.1], "energy_meV_per_formula_unit": [0.0, 6.1, 20.7, 39.3, 55.1, 61.0, 58.7, 59.5, 54.2, 39.0, 20.0, 5.0, -1.1], "largest_force_left_eV_per_A": 0.03}}, "top": {"r²SCAN+rVV10": {"a_A": 3.378, "c_A": 4.462, "c_over_a": 1.321, "mean_u": 0.4682, "least_and_most_buckling_of_a_column_A": [0.13, 0.18], "volume_per_cation_site_A3": 22.05, "by_element": {"Zn": {"coordination": 4.2, "bond_A": 2.004, "bader_charge_e": 1.29}, "Mg": {"coordination": 4.5, "bond_A": 2.011, "bader_charge_e": 1.74}, "Be": {"coordination": 3.1, "bond_A": 1.667, "bader_charge_e": 1.77}, "O": {"coordination": 4.1, "bond_A": 1.979, "bader_charge_e": -1.46}}}, "gap_eV": {"r²SCAN+rVV10": 2.14, "HSE06": 3.41}}}}, "lowest_free_path_found": {"search": "PET-MAD relaxed 10 paths, towards 1 reversed state. The one that was kept, by its r²SCAN+rVV10 top, began as the route by the layered hexagonal structure, taken by single columns. It has 20 high summits in PET-MAD, of which r²SCAN+rVV10 refined 1.", "barrier_meV_per_formula_unit": {"r²SCAN+rVV10": 55.6, "r²SCAN": 51.7, "PBEsol": 50.2, "LDA": 56.1, "HSE06": 47.1}, "r²SCAN+rVV10": {"barrier_eV_per_cell": 2.67, "barrier_over_the_lowest_uniform_one": 0.91, "columns_at_the_top": {"under a fifth of the way": 10, "on their way": 1, "over four fifths of the way": 13}}, "top": {"r²SCAN+rVV10": {"a_A": 3.239, "c_A": 5.139, "c_over_a": 1.587, "mean_u": 0.5157, "least_and_most_buckling_of_a_column_A": [-0.76, 0.74], "volume_per_cation_site_A3": 23.34, "by_element": {"Zn": {"coordination": 3.9, "bond_A": 1.966, "bader_charge_e": 1.28}, "Mg": {"coordination": 4.0, "bond_A": 1.957, "bader_charge_e": 1.74}, "Be": {"coordination": 4.0, "bond_A": 1.697, "bader_charge_e": 1.77}, "O": {"coordination": 3.8, "bond_A": 1.942, "bader_charge_e": -1.45}}}, "gap_eV": {"r²SCAN+rVV10": 2.11, "HSE06": 3.43}}}, "changes": {"from": "ZnO with Mg on 33.3% of the cation sites, stress-free", "the barrier to uniform reversal by the layered hexagonal structure, in meV per formula unit": {"r²SCAN+rVV10": 9.7, "r²SCAN": 9.8, "PBEsol": 10.5, "LDA": 10.8, "HSE06": 9.6, "methods_agree_on_the_sign": "yes"}, "the barrier on the lowest free path found, in meV per formula unit": {"r²SCAN+rVV10": 4.5, "r²SCAN": -8.1, "PBEsol": -9.1, "LDA": -0.2, "HSE06": -22.9, "methods_agree_on_the_sign": "no", "note": "The two paths differ in kind, as only one has its rows in step at its top."}, "the polarisation that reverses by the layered hexagonal structure, in μC/cm²": {"r²SCAN+rVV10": 1.0, "r²SCAN": 1.1, "PBEsol": 1.1, "LDA": 1.1, "methods_agree_on_the_sign": "yes"}}, "r²SCAN+rVV10_structure_at_the_top_by_the_layered_hexagonal_structure": {"cell_A": [[10.134, 0.0, 0.0], [0.0, 11.701, 0.0], [0.0, 0.0, 8.925]], "fractional_positions": {"Zn": "0.0002 0.0026 0.9787; 0.1681 0.2494 0.9795; 0.9988 0.1674 0.2336; 0.0000 0.0004 0.4782; 0.1652 0.2550 0.4785; 0.9946 0.1764 0.7244; 0.1626 0.4193 0.7350; 0.1608 0.9095 0.2264; 0.9952 0.4969 0.4861; 0.9973 0.6618 0.7165; 0.1638 0.9157 0.7312; 0.3314 0.1675 0.2328; 0.5020 0.4143 0.2382; 0.5017 0.2481 0.4859; 0.3367 0.4993 0.9855; 0.5007 0.7509 0.9805; 0.5037 0.9164 0.2311; 0.5018 0.7474 0.4776; 0.5012 0.9138 0.7270; 0.8331 0.2512 0.9817; 0.6689 0.1653 0.2271; 0.6698 0.9997 0.4837; 0.8317 0.2580 0.4780; 0.6735 0.1748 0.7316; 0.6635 0.4976 0.9809; 0.8376 0.9078 0.2248; 0.6751 0.4993 0.4790; 0.8327 0.7480 0.4813; 0.6703 0.6577 0.7360; 0.8358 0.9170 0.7319", "Mg": "0.1600 0.4244 0.2225; 0.9977 0.5054 0.9714; 0.1590 0.7471 0.9791; 0.1619 0.7487 0.4765; 0.3322 0.9988 0.9814; 0.4986 0.2508 0.9720; 0.3316 0.9971 0.4759; 0.3312 0.1655 0.7249; 0.5049 0.4182 0.7197; 0.3296 0.6681 0.2273; 0.3313 0.5006 0.4735; 0.3330 0.6659 0.7305; 0.6689 0.0000 0.9738; 0.8366 0.4238 0.2128; 0.8412 0.7475 0.9742; 0.6730 0.6664 0.2219", "Be": "0.9985 0.6638 0.2341; 0.8333 0.4173 0.7446", "O": "0.9993 0.0018 0.2134; 0.1650 0.2526 0.2150; 0.9969 0.1689 0.4709; 0.1618 0.4204 0.4520; 0.9994 0.0044 0.7126; 0.1668 0.2542 0.7118; 0.9994 0.1689 0.9560; 0.1657 0.4195 0.9747; 0.9996 0.5263 0.2028; 0.1430 0.7352 0.2161; 0.9973 0.6626 0.4718; 0.1646 0.9146 0.4570; 0.9770 0.4836 0.7248; 0.1678 0.7497 0.7086; 0.0012 0.6659 0.9401; 0.1660 0.9138 0.9694; 0.3323 0.9982 0.2163; 0.4990 0.2494 0.2054; 0.3331 0.1665 0.4708; 0.5033 0.4170 0.4790; 0.3316 0.9972 0.7096; 0.5000 0.2492 0.7211; 0.3322 0.1645 0.9555; 0.4984 0.4182 0.9477; 0.3359 0.4993 0.2241; 0.5004 0.7499 0.2133; 0.3313 0.6691 0.4586; 0.5025 0.9166 0.4677; 0.3295 0.5002 0.7035; 0.5048 0.7428 0.7141; 0.3301 0.6673 0.9676; 0.4997 0.9171 0.9594; 0.6705 0.9973 0.2053; 0.8348 0.2522 0.2136; 0.6687 0.1666 0.4638; 0.8358 0.4189 0.4416; 0.6699 0.0043 0.7211; 0.8313 0.2781 0.7151; 0.6677 0.1677 0.9636; 0.8339 0.4182 0.9755; 0.6626 0.4990 0.2118; 0.8589 0.7358 0.2074; 0.6685 0.6652 0.4523; 0.8335 0.9141 0.4586; 0.6934 0.4885 0.7169; 0.8286 0.7508 0.7171; 0.6698 0.6670 0.9744; 0.8357 0.9143 0.9666"}}, "run_times": ["one route's r²SCAN+rVV10 relaxations and elastic bands in our DFT code, with starts and steps from PET-MAD (96 atoms): 578 s on 8 vCPUs (AMD EPYC 9755).", "a search for paths with PET-MAD, and its r²SCAN+rVV10 saddles in our DFT code, 2 runs (96 atoms): 2,222 to 4,104 s each on 16 vCPUs (Intel Xeon 6975P-C).", "r²SCAN+rVV10 single points in our DFT code, with a search for lower electronic states and Bader charges (96 atoms): 538 s on 8 vCPUs (AMD EPYC 9755).", "the phases, bands and saddle relaxed again in r²SCAN, in our DFT code, with steps from PET-MAD (96 atoms): 473 s on 8 vCPUs (AMD EPYC 9755).", "r²SCAN single points in our DFT code, with a search for lower electronic states (96 atoms): 161 s on 8 vCPUs (AMD EPYC 9755).", "the phases, bands and saddle relaxed again in PBEsol, in our DFT code, with steps from PET-MAD (96 atoms): 327 s on 8 vCPUs (AMD EPYC 9755).", "PBEsol single points in our DFT code, with a search for lower electronic states (96 atoms): 99 s on 8 vCPUs (AMD EPYC 9755).", "the phases, bands and saddle relaxed again in LDA, in our DFT code, with steps from PET-MAD (96 atoms): 394 s on 8 vCPUs (AMD EPYC 9755).", "LDA single points in our DFT code, with a search for lower electronic states (96 atoms): 111 s on 8 vCPUs (AMD EPYC 9755).", "HSE06 single points in our DFT code, with a search for lower electronic states (96 atoms): 45 s on one H100.", "r²SCAN+rVV10 single points in our DFT code, with a search for lower electronic states and Berry phases (96 atoms): 197 s on 8 vCPUs (AMD EPYC 9755).", "r²SCAN single points in our DFT code, with a search for lower electronic states and Berry phases (96 atoms): 247 s on 8 vCPUs (AMD EPYC 9755).", "PBEsol single points in our DFT code, with a search for lower electronic states and Berry phases (96 atoms): 165 s on 8 vCPUs (AMD EPYC 9755).", "LDA single points in our DFT code, with a search for lower electronic states and Berry phases (96 atoms): 124 s on 8 vCPUs (AMD EPYC 9755)."]}